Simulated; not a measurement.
{"formula": "YSF", "space_group": "P4/nmm", "property": "point defect", "of": {"defect": "interstitial F"}, "method": {"name": "HSE06 supercell at one k-point, with the atoms held where r²SCAN left them after a search in PBEsol, and corrected for its size", "program": "VASP 6.6.1, with our DFT code for the band gap and the permittivities, our DFT code for the step to the valence-band top, and pydefect 0.10.1 for the correction", "known_error": "This sort of defect wasn't checked systematically, but donors' levels deeper than 0.1 eV were 0.3 eV from measured ones on average, and anion vacancies' 0.5 eV. Any check of this hybrid's levels against measurement, here or in the notes, used r²SCAN's step from the supercell's highest filled level to the valence-band top. None was repeated with the hybrid's own step, which is used here. That step is calculated in our DFT code, and is taken to be the same in VASP."}, "notes": ["Charges from +1 to −1 were calculated, in a supercell of 48 atoms whose images lie 10.2 Å apart. There, at one mean-value k-point, away from Γ, VASP relaxed nine defect structures with PBEsol, and then, with r²SCAN, the best at each charge that the defect held. A relaxation stops, often at its first step in the second functional, once it is predicted to gain under 4 meV more in the first or 8 meV in the second, and that gain is counted. One that runs out of steps may have up to 50 meV left. The size correction (after Kumagai and Oba) uses a static permittivity of 14.4 to 16.1 by axis.", "Only its likeliest places were calculated, so a lower one may have been missed. Only the nearest neighbours are listed, so longer bonds may be left out.", "The remaining notes are on the crystal's structure and ground state.", "The gap in r²SCAN is typically 20 to 30% too narrow, by our tests."], "caution": "The crystal's structure or ground state is in some doubt; see the notes after the results.", "structure": {"origin_choice": 2, "cell": {"a": 3.777, "c": 6.822}, "sites": [["Y", "2c", 0.25, 0.25, 0.227], ["S", "2c", 0.25, 0.25, 0.6457], ["F", "2a", 0.75, 0.25, 0]], "relaxed_in": "r²SCAN", "starting_structure": "a calculated one from the Materials Project"}, "values": {"host_band_gap_eV": 2.28, "stable_charges": [1, -1], "transition_levels": [{"charges": "+1/-1", "above_valence_band_eV": 1.86, "below_conduction_band_eV": 0.42}]}, "ground_state": {"method": "r²SCAN", "program": "our DFT code", "energy_above_hull_meV_per_atom": 0, "magnetic_order": "none"}, "notes_on_the_results": {"notes": ["VASP then ran HSE06 on three of the defect's structures and on the perfect cell, with the atoms held. Those are the states that were stable in r²SCAN or might become so, and the hybrid hasn't tested any other charge. The valence-band top is the perfect cell's highest level, moved by HSE06's own step from its k-point to the true top, and the gap of 2.3 eV is HSE06's by our DFT code. The step from the perfect cell's highest filled level to the valence-band top is 0.21 eV, by two HSE06 runs in our DFT code on r²SCAN's structures: the perfect supercell at its one k-point, and the crystal's own cell on a k-mesh. Having only one k-point shifts that level, usually downwards through the exact exchange, and counting the step from it cancels that error.", "As the Fermi level rises through the gap, the defect's charge goes from +1 to −1. (+1/−1) lies 1.86 eV above the valence-band top and 0.42 eV below the conduction-band bottom. It takes more than one electron at once (negative U), and there the charge 0 lies 0.32 eV higher.", "Counting from the valence-band top, the study from r²SCAN's energies, in the same gap, has (+1/−1) at 1.85 eV. That study's figures are by VASP.", "At a charge of −1, it has 2 Y at 2.08 Å, 1 F at 2.39 Å and 2 S at 2.40 Å. At a charge of +1, it has 2 Y at 2.13 to 2.36 Å, 1 S at 2.14 Å and 2 F at 2.32 to 2.54 Å, and one S atom has moved 1.1 Å away from it.", "The remaining notes are on the crystal's structure and ground state.", "Only estimates put some other structures of this formula higher, so one may still be lower. They rest partly on a stored DFT result in our DFT code's r²SCAN, and partly on a structure that a learned potential relaxed, and DFT didn't."]}, "run_times": {"this_property": ["Our DFT code, r²SCAN single point (6 atoms, 100 k-points): 4 s on 4 vCPUs (AMD EPYC).", "Our DFT code, HSE06 single point (6 atoms, 108 k-points): 10 s on 16 vCPUs (AMD EPYC).", "Our DFT code, r²SCAN single point with band energies (6 atoms, 216 k-points, bands at 4 k-points): 6 s on 4 vCPUs (AMD EPYC).", "Our DFT code, r²SCAN DFPT Γ-point phonons, permittivity and Born charges with their ground state (6 atoms, 150 k-points, further k-points of its own for the field's response): 30 s on 4 vCPUs (AMD EPYC).", "pydefect, finite-size charge corrections, 11 runs: 2 to 3 s each on 4 vCPUs, summing to 26 s.", "Our DFT code, HSE06 single point of the perfect supercell for the step to the valence-band top (48 atoms, 1 k-point): 30 s on 16 vCPUs (Intel Xeon).", "Our DFT code, HSE06 single point with band edges for the step to the valence-band top (6 atoms, 196 k-points): 25 s on 16 vCPUs (Intel Xeon).", "Its runs, timed or not, include those on the perfect crystal, and the semilocal search for the defect's structures."]}}